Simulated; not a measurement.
{"formula": "WMnPd14", "space_group": "P4/mmm", "property": "plasma frequency and Fermi velocity", "method": {"name": "r²SCAN", "program": "The DFT code and BoltzTraP2 26.3.1", "known_error": "In our tests on 28 metals, its plasma frequencies missed the measured ones by 13% in the median and were mostly too high, most of all in the magnets Fe and FeSn, at 1.7 and 2.6 times the measured."}, "notes": ["BoltzTraP2 interpolated the bands from 10115 irreducible k-points. The sums over the Fermi surface are at 300 K, without spin–orbit coupling. The plasma frequency is Drude's, unscreened. All electrons are taken to have one mean free path λ, which isn't calculated. Correlations that make electrons heavier are left out.", "These are the figures of the magnetic order that is given, and can change much with that order.", "The remaining notes are on the crystal's structure and ground state.", "r²SCAN can give a metal moments that are too large, or that the real one lacks, and can choose the wrong order."], "structure": {"cell": {"a": 5.545, "c": 7.744}, "sites": [["W", "1a", 0, 0, 0], ["Mn", "1c", 0.5, 0.5, 0], ["Pd", "1b", 0, 0, 0.5], ["Pd", "1d", 0.5, 0.5, 0.5], ["Pd", "2e", 0, 0.5, 0.5], ["Pd", "2f", 0, 0.5, 0], ["Pd", "8r", 0.2476, 0.2476, 0.2418]], "relaxed_in": "r²SCAN", "starting_structure": "a calculated one from the Alexandria database"}, "values": {"plasma_frequency_eV": 3.86, "rms_fermi_velocity_1e5_m_per_s": 3.13, "resistivity_times_mean_free_path_1e-16_ohm_m2": 12.5, "lowest_plasma_frequency_eV": 3.35, "highest_plasma_frequency_eV": 4.09, "resistivity_times_mean_free_path_along_best_axis_1e-16_ohm_m2": 11.7, "resistivity_times_mean_free_path_along_worst_axis_1e-16_ohm_m2": 14.4, "spin_polarisation_of_current_percent": 0}, "ground_state": {"method": "r²SCAN", "program": "dft", "energy_above_hull_meV_per_atom": 24, "magnetic_order": "ferromagnetic"}, "notes_on_the_results": {"notes": ["The plasma frequency is 4.09 eV in the ab plane and 3.35 along c, with a root mean square of 3.86.", "The resistivity times λ is 11.7 × 10⁻¹⁶ Ω m² in the ab plane and 14.4 along c, with a harmonic mean of 12.5.", "The mean plasma frequency is 2.73 eV for the majority spin and 2.73 eV for the minority spin, which add in squares. In these sums the two spins have 0.39 and 0.48 states per eV and atom, with root-mean-square velocities of 3.30 and 2.98 × 10⁵ m/s. With one relaxation time, the current's spin polarisation is 0%."]}, "run_times": {"this_property": ["r²SCAN single point with band energies, 77 runs (16 atoms, 864 k-points, spin-polarised): from 41 s to 5.1 min (both of those: bands at 260 k-points) on 16 vCPUs, summing to 2.4 h.", "BoltzTraP2, band interpolation and Boltzmann transport, 5 runs (16 atoms, 34 bands): from 6 s (40 irreducible k-points) to 31 s (1,404 irreducible k-points) on 4 vCPUs (AMD EPYC), summing to 67 s.", "BoltzTraP2, band interpolation and Boltzmann transport, 2 runs (16 atoms, 34 bands): 1.7 min (3,672 irreducible k-points) and 9.8 min (10,115 irreducible k-points) on 32 vCPUs.", "Together these used 45 vCPU-hours."]}}